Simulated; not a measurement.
{"formula": "Co3Rh2", "space_group": "I4/mmm", "property": "magnetic ground state among collinear orders", "method": {"name": "r²SCAN", "program": "dft", "known_error": "On metals of V to Ni other than oxides and halides in our tests, it told rightly whether a magnet has a net moment or is an antiferromagnet in 82 of 96, made strong magnets' net moments 14% too large on average, and gave moments to 13 of 22 that have no magnetic order. Its competing phases and elements may have used any of our builds. Put on one zero, their energies agreed within 0.13 meV per atom in nine of ten, but about one magnetic run in fifty ended in another state."}, "notes": ["The moments are spins alone, and a site's is that within a sphere whose radius is about 0.4 of its atom's shortest bond.", "A label such as Co1 counts that element's sites, in the structure's order.", "Moments that are too large can reverse the polarisation's sign, as they do in iron.", "r²SCAN puts the magnetic metals Cr, Fe and Co too low in energy beside many of their compounds, so one that has been made can seem unstable, most of all where that element is among its competing phases.", "In our tests r²SCAN made most magnetic metals' net moments too large, a few by over half. A weak moment can be several times too large, and even a large one may not be real."], "caution": "Some of these results are doubtful; see the notes after them.", "values": {"magnetic_order": "ferromagnetic", "kind_of_order_is_decided_in_this_method": true, "net_moment_μB_per_formula_unit": 8.05, "magnetisation_T": 1.52, "site_moments_μB": {"Co1": 2.12, "Co2": 2.16, "Rh": 1.0}, "spin_polarisation_at_fermi_level_percent": -56, "list_of_orders": [{"order": "parallel spins", "energy_meV_per_magnetic_atom": 0}, {"order": "spins opposed in none of the Co1–Co2 pairs at 2.41 Å, all of the Rh–Rh pairs at 2.75 Å and all of the Co1–Co2 pairs at 6.49 Å (0.6 μB on Rh)", "energy_meV_per_magnetic_atom": 34}, {"order": "spins opposed in 1/4 of the Co1–Co2 pairs at 2.41 Å, 1/4 of the Rh–Rh pairs at 2.75 Å and none of the Co1–Co2 pairs at 6.49 Å (0.3 μB on Rh)", "energy_meV_per_magnetic_atom": 205}, {"order": "spins opposed in all of the Co1–Co2 pairs at 2.41 Å, all of the Rh–Rh pairs at 2.75 Å and none of the Co1–Co2 pairs at 6.49 Å (0.6 to 2.1 μB on Co and 0.6 μB on Rh)", "energy_meV_per_magnetic_atom": 418}]}, "structure": {"cell": {"a": 2.798, "c": 15.772}, "sites": [["Co", "2a", 0, 0, 0], ["Co", "4e", 0, 0, 0.4124], ["Rh", "4e", 0, 0, 0.1893]], "relaxed_in": "r²SCAN", "starting_structure": "a calculated one from the Alexandria database"}, "ground_state": {"method": "r²SCAN", "program": "dft", "energy_above_hull_meV_per_atom": 41}, "notes_on_the_results": {"notes": ["By their coarse meshes of k-points, the list's energies can be several meV off.", "The polarisation is averaged over about 0.1 eV, and is negative since it favours the minority spin.", "This is the lowest state found from 25 collinear starts. The list's distances and energies, per Co, are from rougher runs with fewer k-points, on the structure relaxed from parallel spins. With the two compared states relaxed and with the full k-points, the best other state lies 32 meV per Co higher. The list leaves out further states, from +275 up.", "The ground state leaves out spin–orbit coupling, which is strong on Rh, and can change or remove the moments, and with them the order and any gap."]}}